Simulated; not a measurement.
{"formula": "CeCo3B2", "space_group": "P6/mmm", "property": "magnetic moments under pressure", "method": {"name": "r²SCAN, from cells of slightly less and more volume with the shape and atoms relaxed, at 0 K", "program": "dft", "known_error": "In our tests of r²SCAN on three strongly magnetic metals, the net moment's fall with pressure was within 12% of the measured one in two of them, but three times too small in YFe₂, and in 29 crystals whose d ln m/d ln V was 1 or more, another meta-GGA found no magnetic order in half, and typically differed by a factor of two in the rest."}, "notes": ["The remaining notes are on the crystal's structure and ground state.", "r²SCAN leaves the 4f electron of trivalent Ce at the Fermi level, which can make an insulator a metal. A partly filled 4f shell has several states in r²SCAN, and a calculation can end in one that is up to 0.1 eV per atom above the lowest.", "r²SCAN can give a metal moments that are too large, or that the real one lacks, and can choose the wrong order."], "caution": "The crystal's structure or ground state is in some doubt; see the notes after the results.", "structure": {"cell": {"a": 5.124, "c": 2.897}, "sites": [["Ce", "1a", 0, 0, 0], ["Co", "3g", 0.5, 0, 0.5], ["B", "2c", "1/3", "2/3", 0]], "relaxed_in": "r²SCAN", "starting_structure": "a measured one from the Crystallography Open Database"}, "values": {"log_moment_slope_with_log_volume": 2.53, "hydrostatic_bulk_modulus_GPa": 201}, "ground_state": {"method": "r²SCAN", "program": "dft", "energy_above_hull_meV_per_atom": 0, "magnetic_order": "ferrimagnetic"}, "notes_on_the_results": {"notes": ["With 2% less and more volume (steps of 0.02 in ln V), and the shape and atoms relaxed, in the same magnetic order, the pressure changes by +4.21 and −3.82 GPa, which is a bulk modulus of 201 GPa. Each 1% of volume changes a by 0.31% and c by 0.39%.", "The integral of the spin density's size, which is 0.51 μB per atom, changes by −4.89% when squeezed and by +5.23% when stretched, so d ln m/d ln V is 2.53. The net moment changes by 0.000 and −0.001 μB per formula unit.", "The remaining notes are on the crystal's structure and ground state.", "In its magnetic order, a distortion strains the crystal by up to 0.3%, which is averaged out in the structure that is given."]}, "run_times": {"this_property": ["r²SCAN relaxation in a fixed cell, 8 runs (6 atoms, 1,296 k-points, spin-polarised): from 51 s (1 step) to 2.0 min (3 steps) on 16 vCPUs (AMD EPYC), summing to 9.6 min."]}}